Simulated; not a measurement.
{"formula": "Zr", "space_group": "P6_3/mmc", "property": "dilute substitutional solute", "of": {"solute": "Ag"}, "method": {"name": "r²SCAN supercell, relaxed in a fixed cell and corrected for its strain", "program": "dft", "known_error": "In pure non-magnetic metals, plain r²SCAN missed 22 measured heats of solution by 0.13 eV on average and up to 0.5, 32 changes of volume by 0.6 Å³ and up to 3.8, with transition metals' the worst, and 18 bindings with a vacancy by 0.07 eV and up to 0.2, and all three heats at saturation were 0.3 to 0.7 eV too high."}, "notes": ["Those differ slightly, which adds to the error of any difference between the runs, and can by itself fail a check.", "One atom of Ag took the place of one of Zr in a supercell of 48 atoms that repeats every 10.3 Å, and the atoms were relaxed in the fixed cell.", "No site between the atoms was calculated. Each relaxation kept its starting symmetry, so a lower form with less would have been missed. Zero-point motion and the entropy of vibrations are left out."], "structure": {"cell": {"a": 3.246, "c": 5.153}, "sites": [["Zr", "2c", "1/3", "2/3", 0.25]], "relaxed_in": "r²SCAN", "starting_structure": "a measured one from the Crystallography Open Database"}, "values": {"replaces": "Zr", "heat_of_solution_from_its_element_eV": 0.23, "heat_of_solution_at_saturation_eV": 0.52, "change_of_volume_Å3_per_solute_atom": -8.0, "strongest_binding_with_a_neighbouring_vacancy_eV": 0.11}, "ground_state": {"method": "r²SCAN", "program": "dft", "energy_above_hull_meV_per_atom": 12, "magnetic_order": "none"}, "notes_on_the_results": {"notes": ["Its heat of solution is 0.23 eV, counted from fcc Ag (space group Fm-3m). At saturation the heat is 0.52 eV, with a chemical potential, counted from the element at 0 K, of −0.29 eV for Ag, in equilibrium with solid Zr₂Ag from the Materials Project. The higher that is, the less dissolves.", "Relaxing moves the nearest atoms: 12 Zr by 0.03 Å inwards on average. By the cell's stress and the host's bulk modulus, each atom of Ag would shrink the crystal by 8.0 Å³, or 34% of a mean atom's volume. For the fixed cell's strain, 0.01 eV has been taken off its energy there. The Ag has next to no moment.", "Its binding energy with a vacancy of Zr at 3.19 Å is 0.11 eV, so they attract. There the Ag hardly moves towards the empty site or away. With other neighbours it is −0.02 eV for Zr at 3.25 Å. Each is counted from the solute and the vacancy in cells of their own, with every cell corrected for its strain.", "The remaining notes are on the crystal's structure and ground state.", "r²SCAN puts another form of this element lower, and its energy above the hull is measured from that."]}, "run_times": {"this_property": ["Choice of a supercell: 3 s on 16 vCPUs (AMD EPYC).", "r²SCAN single point, 3 runs (2 atoms, 3,600 k-points): 5 to 8 s each on 4 vCPUs (AMD EPYC), summing to 20 s.", "r²SCAN single point, 9 runs: from 60 s (48 atoms, 3×3×3 k-mesh, spin-polarised) to 7.0 min (47 atoms, 3×3×3 k-mesh, spin-polarised) on 16 vCPUs, summing to 28 min.", "r²SCAN relaxation in a fixed cell, 9 runs (3×3×3 k-mesh): from 42 s (48 atoms, 4 steps) to 7.8 min (47 atoms, spin-polarised, 5 steps) on 16 vCPUs, summing to 17 min.", "r²SCAN single point (47 atoms, 150 k-points, spin-polarised): 70 min on 16 vCPUs (AMD EPYC).", "Together these used 31 vCPU-hours.", "Its runs, timed or not, include those on the perfect crystal, but not any shared ones behind its elements' energies and its competing phases."]}}